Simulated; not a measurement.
{"formula": "Ca2LaCu4Si4", "space_group": "Immm", "property": "plasma frequency and Fermi velocity", "method": {"name": "r²SCAN", "program": "The DFT code and BoltzTraP2 26.3.1", "known_error": "In our tests on 28 metals, its plasma frequencies missed the measured ones by 13% in the median and were mostly too high, most of all in the magnets Fe and FeSn, at 1.7 and 2.6 times the measured."}, "notes": ["BoltzTraP2 interpolated the bands from 1235 irreducible k-points. The sums over the Fermi surface are at 300 K, without spin–orbit coupling. The plasma frequency is Drude's, unscreened. All electrons are taken to have one mean free path λ, which isn't calculated. Correlations that make electrons heavier are left out."], "structure": {"cell": {"a": 4.136, "b": 4.214, "c": 23.427}, "sites": [["Ca", "4i", 0, 0, 0.1513], ["La", "2b", 0, 0.5, 0.5], ["Cu", "4i", 0, 0, 0.4009], ["Cu", "4j", 0.5, 0, 0.2498], ["Si", "4i", 0, 0, 0.3019], ["Si", "4j", 0.5, 0, 0.4483]], "relaxed_in": "r²SCAN", "starting_structure": "a calculated one from the Open Quantum Materials Database"}, "values": {"plasma_frequency_eV": 4.24, "rms_fermi_velocity_1e5_m_per_s": 5.56, "resistivity_times_mean_free_path_1e-16_ohm_m2": 16.0, "lowest_plasma_frequency_eV": 4.08, "highest_plasma_frequency_eV": 4.5, "resistivity_times_mean_free_path_along_best_axis_1e-16_ohm_m2": 14.2, "resistivity_times_mean_free_path_along_worst_axis_1e-16_ohm_m2": 18.5}, "ground_state": {"method": "r²SCAN", "program": "dft", "energy_above_hull_meV_per_atom": 16, "magnetic_order": "none"}, "notes_on_the_results": {"notes": ["The plasma frequency is 4.50 eV along a, 4.11 along c and 4.08 along b, with a root mean square of 4.24. On their own k-mesh, these sums have 0.41 states per eV and atom at the Fermi level.", "The resistivity times λ is 14.2 × 10⁻¹⁶ Ω m² along a, 15.9 along b and 18.5 along c, with a harmonic mean of 16.0."]}, "run_times": {"this_property": ["r²SCAN single point with band energies, 7 runs (11 atoms, 240 k-points): from 10 s (bands at 82 k-points) to 34 s (bands at 1,235 k-points) on 16 vCPUs (AMD EPYC), summing to 2.6 min.", "BoltzTraP2, band interpolation and Boltzmann transport, 4 runs (11 atoms, 6 bands): from 6 s (82 irreducible k-points) to 15 s (1,235 irreducible k-points) on 4 vCPUs (AMD EPYC), summing to 35 s.", "Together these used 43 vCPU-minutes."]}}